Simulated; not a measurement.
{"formula": "Cr3Mn2N", "space_group": "P4_1", "property": "Bader charges", "method": {"name": "r²SCAN, with Bader's analysis of the density", "program": "our DFT code", "known_error": "In our tests on over 100 crystals, our DFT code's and VASP's mean charges of an element differed by 0.01 e in the median, and by about 0.3 e at most, in perchlorates, where our DFT code's match a calculation with all the electrons."}, "notes": ["Sites are numbered by element in the order of the structure's list, and are given only where an element's atoms differ by 0.05 e or more.", "A Bader charge is not an oxidation state: in a salt it's usually smaller, and in an alloy it also counts how the atoms share the space.", "Our own script averages the atoms' charges, and gives any maximum of the density on a bond between two like atoms of a non-metal or metalloid to those atoms.", "Electrons between the atoms, as in an electride, count as an atom's unless the density has a maximum there.", "The remaining notes are on the crystal's structure and ground state.", "r²SCAN can give a metal moments that are too large, or that the real one lacks, and can choose the wrong order.", "r²SCAN's large moments on Mn made several metals' volumes over 5% too large in our tests.", "r²SCAN puts the magnetic metals Cr, Fe and Co too low in energy beside many of their compounds, so this crystal's energy above the hull may be too high."], "caution": "The crystal's structure or ground state is in some doubt; see the notes after the results.", "values": {"mean_charges_e": {"Cr": 0.67, "Mn": -0.2, "N": -1.61}, "charges_of_unlike_sites_e": {"Cr1": 0.7, "Cr2": 0.63, "Cr3": 0.67}, "mean_basin_volumes_Å3": {"Cr": 11.3, "Mn": 14.2, "N": 10.0}}, "structure": {"cell": {"a": 6.612, "c": 6.604}, "sites": [["Cr", "4a", 0.0375, 0.4608, 0], ["Cr", "4a", 0.1155, 0.2165, 0.6538], ["Cr", "4a", 0.3008, 0.378, 0.3437], ["Mn", "4a", 0.0903, 0.8326, 0.8148], ["Mn", "4a", 0.3182, 0.5776, 0.6893], ["N", "4a", 0.1273, 0.6177, 0.2557]], "relaxed_in": "r²SCAN", "starting_structure": "a calculated one from the Alexandria database"}, "ground_state": {"method": "r²SCAN", "program": "our DFT code", "energy_above_hull_meV_per_atom": 141, "magnetic_order": "antiferromagnetic"}, "notes_on_the_results": {"notes": ["The remaining notes are on the crystal's structure and ground state.", "The crystal's relaxation began in space group P4_132 with 24 atoms in the primitive cell, and didn't keep that symmetry.", "A non-collinear magnetic order, of which none was calculated, is likely to be lower."]}, "run_times": {"this_property": ["Our DFT code, r²SCAN single point with Bader charges (24 atoms, 320 k-points, spin-polarised): 3.0 min on 16 vCPUs (AMD EPYC)."]}}